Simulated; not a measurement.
{"property": "adsorption energy", "adsorbate": "SiH3(NEt2)", "adsorbate_name": "(diethylamino)silane", "adsorbate_formula": "C4H13NSi", "surface": "bare CoSi₂(111), ending in a Si–Co–Si trilayer", "series": ["Adsorption of the monoaminosilanes on bare CoSi₂(111), ending in a Si–Co–Si trilayer, changing the amino group", "Adsorption of SiH3(NEt2) on bare silicides and aluminides, changing the compound"], "definition": "The energy of the slab with one adsorbate, less those of the relaxed clean slab and the free adsorbate, so that a negative one means binding. It has no zero-point, thermal or spin–orbit term.", "method": "Plane-wave PAW DFT, with a dipole correction and Gaussian smearing of 0.2 eV, extrapolated to none. r²SCAN+rVV10 relaxed the slabs at a cutoff of 570 eV with a shifted 3×3 mesh. rev-vdW-DF2 and vdW-DF2 each relaxed the lowest structure and its references again, with no search of its own (so a looser form may be lower in it) and with the slab scaled to its own lattice, at 510 eV (570 for vdW-DF2). The free adsorbate is in a box, at Γ with 0.01 eV of smearing, relaxed from a conformer that the learned potential OrbMol chose. The DFT code's cutoffs are the middle of a smooth edge, and its single points have its search for lower electronic states. The slab's runs have no spin.", "slab": "The slab was cut from the bulk crystal, with 3 Si–Co–Si trilayers. The lowest is held at the bulk's places. Its cell has 54 Si and 27 Co, and one adsorbate on one side, which is 0.91 per nm².", "search": "The learned potential PET-MAD with D3 and another learned potential proposed poses from 240 starts and 48 further moves. DFT took a few steps in 12 trials, and went on to relax 4. The search was for the whole molecule, and didn't look for its reactions, whose products may lie much lower. Starts were put in contact, so a barrier may lie between the gas and a structure here.", "known_errors": "This sort of face wasn't checked against measurements. On others r²SCAN+rVV10 mostly bound small adsorbates too strongly, with mean errors of 23% for atoms, radicals and CO on bare metals, 31% for other molecules there and 41% on bare conducting compounds. Against the RPA on its own structures, on Cu, Ru, Mo and TiN, r²SCAN+rVV10 bound molecules more strongly by 0.42 eV on average (44%, in 38 cases), and atoms and radicals by 0.45 eV (12%, in 17). rev-vdW-DF2 did so by 21% and 13%. In 70 random cases, two searches that were at least as thorough as this one differed by over 0.05 eV in five (by up to 1.2 eV, or about 50%), and in a sixth only one of them found a minimum with the molecule whole. So a lower structure is missed in a few per cent or more. In 25 cases, 1.3 to 2 times the area moved the energy by 0.02 eV on average (1%), and 0.19 at most. On ten metallic faces two more held layers moved CO's and O's energies by 0.06 eV on average (2%), and by 0.13 at most.", "adsorption_energy_eV": {"r²SCAN+rVV10": -1.08, "rev-vdW-DF2": -0.93, "vdW-DF2": -0.55}, "agreement": "The 3 functionals agree on the sign. They span 0.53 eV, or 49% of r²SCAN+rVV10's value.", "lower_product_from_another_start": {"about": "So in r²SCAN+rVV10 the whole adsorbate is at best metastable. The barrier to this wasn't calculated and may be high, and other products may lie lower.", "binding": "It is split into C4H12NSi (bonded to the surface's Co and Si) and H (bonded to the surface's Co and Si). Within the adsorbate 1 Si–H bond opened.", "energy_from_the_same_zero_eV": {"r²SCAN+rVV10": -2.8, "rev-vdW-DF2": -2.35, "vdW-DF2": -0.96}}, "log10_of_the_desorption_rate_per_s": {"about": "Only an estimate, which takes the binding energy for the barrier. Its prefactor of 1e16 per second is assumed, and could be off by two or three powers of ten. Each 0.1 eV of error in the energy is about another, and r²SCAN+rVV10 mostly binds too strongly, so the true rate is probably higher, and may lie outside the range. A reaction may come first.", "150 °C": {"r²SCAN+rVV10": 3, "range_over_the_functionals": [3, 9]}, "300 °C": {"r²SCAN+rVV10": 7, "range_over_the_functionals": [7, 11]}}, "in_r²SCAN+rVV10": {"geometry": {"about": "A bond here is a distance within 0.4 Å of the sum of two covalent radii, or 0.3 Å with H.", "binding": "Its N is bonded to 1 Si of the surface.", "bonds_to_the_surface": {"adsorbate N (which had bonds to 2 C and 1 Si) to surface Si": {"ang": [2.06], "bond_index_ICOBI": [0.5]}}, "height_of_its_lowest_N_over_the_outermost_Si_ang": 2.21, "its_most_changed_bonds_free_and_adsorbed_ang": {"Si–N": [[1.716, 1.819]], "C–N": [[1.46, 1.518], [1.459, 1.512]], "Si–H": [[1.496, 1.484], [1.484, 1.472], [1.484, 1.473]]}, "angles_free_and_adsorbed_deg": {"at its bonded N": [[116.2, 119.2, 119.9], [108.4, 108.9, 113.4]]}, "largest_move_in_the_slab_but_for_H_ang": {"Si": 0.13}, "shortest_distance_to_its_periodic_images_ang": 6.05}, "parts_of_the_energy_eV": {"straining_the_slab": 0.1, "straining_the_adsorbate": 0.46, "between_its_periodic_images_without_the_slab": 0.0, "joining_the_two_in_those_shapes": -1.64}, "rVV10's_term_within_the_whole_eV": -0.56, "bader_charges_e": {"net_on_the_adsorbate's_atoms": -0.06, "at_its_closest_bonds_before_and_after": {"adsorbate N (which had bonds to 2 C and 1 Si)": [-1.54, -1.57], "surface Si": [0.41, 0.77]}}, "dipole_of_the_free_adsorbate_debye": 1.23, "work_function_clean_and_covered_eV": [5.33, 3.95], "other_relaxed_structures": [{"binding": "Its N is bonded to 1 Si of the surface.", "closest_bonds": ["adsorbate N (which had bonds to 2 C and 1 Si) to surface Si, 2.08 Å"], "energy_from_the_same_zero_eV": -1.0}], "structure": {"about": "In Å, from the slab's nearest atom, with z along the outward normal.", "cell_ang": [[11.259, 0.0, 0.0], [-5.629, 9.75, 0.0], [0.0, 0.0, 29.0]], "adsorbate": ["Si -1.60 -0.17 2.75", "H -1.44 -0.44 4.20", "H -2.22 -1.33 2.08", "H -2.34 1.09 2.57", "C 0.55 -2.28 2.95", "C 1.09 -0.91 2.58", "N 0.06 0.08 2.06", "C 0.53 1.48 2.41", "C 0.38 1.89 3.87", "H 1.40 -2.94 3.12", "H -0.03 -2.72 2.14", "H -0.05 -2.26 3.86", "H 1.56 -0.46 3.46", "H 1.86 -0.99 1.81", "H -0.03 2.17 1.78", "H 1.57 1.53 2.10", "H 0.88 1.20 4.56", "H 0.85 2.87 3.98", "H -0.66 1.98 4.18"], "nearest_atoms_of_the_slab": ["Si 0.00 0.00 0.00", "Si -1.88 3.25 -0.15", "Si 1.90 3.27 -0.20", "Si 3.76 0.01 -0.15", "Co 1.88 1.08 -0.83", "Si -1.88 -3.25 -0.18", "Co 0.01 -2.15 -0.82", "Si 1.89 -3.26 -0.18", "Si -3.76 0.00 -0.19", "Si 0.01 2.16 -1.56", "Co -1.86 1.07 -0.81", "Co 0.01 4.33 -0.79", "Si 1.89 -1.09 -1.56", "Co -3.75 -2.17 -0.82", "Co 3.77 -2.17 -0.79", "Si -1.87 -1.08 -1.56"]}}, "as_the_other_functionals_relaxed_it": {"rev-vdW-DF2": {"lattice_longer_by_percent": 0.8, "bond_from_its_N_to_Si_ang": 2.11}, "vdW-DF2": {"lattice_longer_by_percent": 3.1, "binding": "No atom of it is within bonding distance of the surface, and it has no ordinary hydrogen bond.", "distance_from_its_N_to_Si_ang": 3.21}}, "orbital_levels_from_the_vacuum_eV": {"about": "An empty level within 1.2 eV of the vacuum is left out.", "r²SCAN+rVV10": {"free_adsorbate": {"highest_filled": -5.28}}}, "runs_below": "They are those on the slab with its adsorbate, and any that ran out of memory. The references' had like inputs, and are left out with their warnings. The first steps were stopped after six on purpose, which the DFT code can call a failure.", "run_times": ["relaxations with a learned potential, and not DFT (100 atoms): 37 s on one shared H100.", "search for poses with the learned potential PET-MAD-S 1.6.0 and D3 (100 atoms): 1,990 s on 16 vCPUs (AMD EPYC).", "r²SCAN+rVV10 first steps from several poses in the DFT code, 4 runs (100 atoms): 1,087 to 2,504 s each on 8 vCPUs (AMD EPYC, Intel Xeon).", "r²SCAN+rVV10 relaxation, 4 runs (100 atoms): 243 to 1,753 s each on 8 vCPUs (AMD EPYC, Intel Xeon).", "r²SCAN+rVV10 single point, 3 runs (100 atoms): 578 to 1,294 s each on 8 vCPUs (AMD EPYC, Intel Xeon).", "rev-vdW-DF2 relaxation, 2 runs (100 atoms): 248 to 484 s each on 8 vCPUs (AMD EPYC, Intel Xeon).", "rev-vdW-DF2 single point, 2 runs (100 atoms): 63 to 77 s each on 8 vCPUs (AMD EPYC).", "vdW-DF2 relaxation, 2 runs (100 atoms): 1,124 to 1,786 s each on 8 vCPUs (AMD EPYC, Intel Xeon).", "vdW-DF2 single point, 2 runs (100 atoms): 76 to 102 s each on 8 vCPUs (AMD EPYC)."]}